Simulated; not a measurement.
{"formula": "TlSbS2", "space_group": "P-1", "property": "relaxed structure and ground state", "method": {"name": "MS2", "program": "VASP 6.6.1", "in_general": "The crystal is relaxed with density functional theory in VASP, a plane-wave PAW code, using MS2, a meta-GGA functional, with spin. DFT starts from a learned potential's guess (PET-MAD or PET-OMat) where that lies near the starting structure, and from the starting structure too where the guess goes far. A few collinear magnetic orders are tried wherever a moment survives, and the relaxation keeps the starting symmetry unless such an order lowers it. All this is at 0 K, for perfectly ordered crystals, without zero-point energy, spin–orbit coupling, a Hubbard U or long-range dispersion forces. VASP gives the energies, forces and stresses, and our own optimiser moves the atoms and the cell, with the stress corrected for the finite cutoff. In our tests, runs on one structure settled in states up to 0.17 eV per atom apart, and volumes were up to 8% too small.", "caveats": ["Spin–orbit coupling, which is left out, may narrow this gap. In our tests on 202 insulators with thallium, pooled over methods from PBE and r²SCAN to hybrids and G₀W₀, it took 0.15 eV off the gap in the median, and up to 1.0."]}, "caution": "Some of these results are doubtful; see the notes after them.", "structure": {"cell": {"a": 6.209, "b": 6.299, "c": 11.788, "alpha": 101.17, "beta": 97.13, "gamma": 103.46}, "sites": [["Tl", "2i", 0.063, 0.3158, 0.1602], ["Tl", "2i", 0.4004, 0.7132, 0.5864], ["Sb", "2i", 0.0863, 0.2123, 0.6533], ["Sb", "2i", 0.4838, 0.7869, 0.0949], ["S", "2i", 0.0889, 0.1862, 0.408], ["S", "2i", 0.1155, 0.204, 0.8789], ["S", "2i", 0.4845, 0.8129, 0.8622], ["S", "2i", 0.513, 0.783, 0.3261]], "relaxed_in": "MS2", "starting_structure": "a measured one from the Crystallography Open Database", "before_relaxation": {"space_group": "P-1", "cell": {"a": 6.123, "b": 6.293, "c": 11.838, "alpha": 101.34, "beta": 98.39, "gamma": 103.21}, "sites": [["Tl", "2i", 0.0616, 0.3084, 0.1619], ["Tl", "2i", 0.3944, 0.7154, 0.582], ["Sb", "2i", 0.0961, 0.2163, 0.6583], ["Sb", "2i", 0.4641, 0.7844, 0.093], ["S", "2i", 0.088, 0.18, 0.4044], ["S", "2i", 0.132, 0.221, 0.8806], ["S", "2i", 0.485, 0.811, 0.8603], ["S", "2i", 0.499, 0.778, 0.3231]]}}, "values": {"volume_Å3_per_atom": 27.06, "density_g_per_cm3": 5.99, "formation_energy_eV_per_atom": -0.339, "band_gap_eV": 1.55, "least_direct_gap_eV": 1.57, "magnetic_order": "none"}, "measured": ["Measured at an unlisted temperature: a = 6.123 Å, b = 6.293 Å, c = 11.838 Å, α = 101.34°, β = 98.39° and γ = 103.21° (Rey et al., Acta Crystallographica C, 1983; COD 9007704). The relaxed volume is 1.5% larger. In the measured cell, the relaxed fractional coordinates put every atom within 0.13 Å of its measured place."], "notes_on_the_results": {"notes": ["Relaxed TlSbS₂: space group P-1, 16 atoms in the primitive cell, 27.06 Å³ per atom, 5.99 g/cm³", "Neighbours: Tl1 has 7 S at 3.12 to 3.59 Å and 2 Sb at 3.71 and 3.74 Å. Tl2 has 7 S at 3.04 to 3.61 Å, 1 Sb at 3.59 Å and 1 Tl at 3.60 Å. Sb1 has 4 S at 2.42 to 2.87 Å and 2 Tl at 3.59 and 3.71 Å [SbS₄, all to one side, with angles of 85 to 173°]. Sb2 has 4 S at 2.43 to 2.78 Å [SbS₄, with angles of 86 to 176°]. S1 has 2 Sb at 2.42 and 2.87 Å and 4 Tl at 3.08 to 3.53 Å. S2 has 2 Sb at 2.45 and 2.65 Å (94° apart) and 3 Tl (1 at 3.12, 1 at 3.33 and 1 at 3.54 Å). S3 has 2 Sb at 2.43 and 2.78 Å (93° apart) and 3 Tl (1 at 3.13, 1 at 3.14 and 1 at 3.27 Å). S4 has 2 Sb at 2.46 and 2.71 Å (92° apart) and 4 Tl at 3.04 to 3.61 Å. The shortest Sb–Sb distance is 3.74 Å.", "The strongest bonds, judged by their lengths, form a three-dimensional network, which would be layers without the Tl–S bonds of 3.54 Å or more.", "DFT ends in this structure both from the starting structure and from a learned potential's guess.", "Formation energy: −0.339 eV per atom, from hcp Tl (space group P6_3/mmc), rhombohedral Sb (space group R-3m) and orthorhombic S₈ (space group Fddd).", "Magnetism: no moments survive from a start with parallel spins.", "Band gap (MS2): 1.55 eV, indirect, from a point near k = (−0.44, 0.17, 0.19) to a point near k = (0.41, −0.4, 0.3). The least direct gap is 1.57 eV, at a point near k = (−0.44, 0.17, 0.19). Spin–orbit coupling, which is left out, may narrow this gap. In our tests on 202 insulators with thallium, pooled over methods from PBE and r²SCAN to hybrids and G₀W₀, it took 0.15 eV off the gap in the median, and up to 1.0. Here k is in the reciprocal axes of the conventional cell.", "With the PAW file Sb_sv_GW, MS2's forces can be rough on this run's grid, so the atoms' positions and the cell may be slightly off, and with them the gap and its edges' k-points."], "on_the_method": {"caveats": ["With the PAW file Sb_sv_GW, MS2's forces can be rough on this run's grid, so the atoms' positions and the cell may be slightly off, and with them the gap and its edges' k-points."]}}, "run_times": {"this_calculation": ["VASP, MS2 single point, 2 runs (16 atoms, 18 k-points, spin-polarised, light settings): 4.6 to 6.2 min each on 16 vCPUs (AMD EPYC).", "The learned potential PET-OMat, finite-difference Hessian to precondition DFT's relaxation, 3 runs (16 atoms): 11 to 16 s each on 4 vCPUs (AMD EPYC), summing to 39 s.", "VASP, MS2 relaxation, 2 runs (16 atoms): 33 min (8 k-points, 18 steps) and 42 min (18 k-points, 16 steps) on 16 vCPUs.", "VASP, MS2 relaxation (16 atoms, 64 k-points, 11 steps): 38 min on 32 vCPUs (AMD EPYC).", "VASP, MS2 single point with band energies (16 atoms, 24 k-points, bands at 187 k-points): 26 min on 16 vCPUs (AMD EPYC).", "Together these used 50 vCPU-hours."]}}